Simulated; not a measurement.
{"formula": "Cr3C", "space_group": "Cmcm", "property": "orbital make-up of the electronic states", "method": {"name": "r²SCAN, with Löwdin's projections of the states", "program": "our DFT code", "known_error": "In our tests on 61 crystals, our DFT code and VASP agreed within 0.05 eV on a centre and 1 point on a share nine times in ten, but another choice of orbitals often changes a share by 10 to 60% of itself, and typically moves a centre by 0.1 eV, or by 0.3 for an early metal's d and 0.7 for a metal's p."}, "notes": ["Our DFT code projects the states on free atoms' orbitals, made orthogonal by Löwdin's method, and our own script averages over energy, so counts and shares are approximate.", "A shell's centre is the mean energy of the middle 80% of its filled states, over all its element's atoms, and its marks are the means around their 10% and 90% points. Its count includes its share of the bonds, so a formally empty shell has one too.", "Energies are from the Fermi level, and states are counted down to −17 eV. A shell may have gaps between its marks, so its centre is a mean and needn't be a level. Weight in a distant band can pull a mark far out, and the centre too.", "Densities of states are of both spins, and are converged to about 5%, except beside narrow peaks and in dips. Those at the Fermi level are averaged over about 0.1 eV, so beside a steep edge they take in its tail.", "The rest of the states lies in shells that aren't named, such as most elements' outer s, or in no orbital, as between the atoms. Most metals' empty p shells aren't projected on, so their neighbours' counts and shares take in part of that weight.", "The remaining notes are on the crystal's structure and ground state.", "r²SCAN puts the magnetic metals Cr, Fe and Co too low in energy beside many of their compounds, so one that has been made can seem unstable, most of all where that element is among its competing phases.", "r²SCAN can give a metal moments that are too large, or that the real one lacks, and can choose the wrong order."], "values": {"filled_shells": {"Cr 3d": {"electrons_per_atom": 5.1, "centre_eV": -2.51, "lower_mark_eV": -5.6, "upper_mark_eV": -0.6}, "C 2p": {"electrons_per_atom": 3.4, "centre_eV": -5.19, "lower_mark_eV": -6.8, "upper_mark_eV": -2.4}}, "states_at_the_fermi_level_per_eV_per_atom": 0.74, "mean_states_per_eV_per_atom_in_ranges_from_the_fermi_level": {"−1.5 to 0 eV": 0.74, "−0.3 to 0 eV": 0.69, "0 to 0.3 eV": 0.67, "0 to 1.5 eV": 0.9}, "shares_at_the_fermi_level_percent": {"Cr 3d": 94, "C 2p": 3, "the rest": 3}, "states_at_the_fermi_level_per_eV_per_atom_of_its_element": {"Cr 3d": 0.92, "C 2p": 0.082}}, "structure": {"cell": {"a": 2.826, "b": 8.743, "c": 6.569}, "sites": [["Cr", "4c", 0, 0.0708, 0.25], ["Cr", "8f", 0, 0.3514, 0.0627], ["C", "4c", 0, 0.7472, 0.25]], "relaxed_in": "r²SCAN", "starting_structure": "a calculated one from the Alexandria database"}, "ground_state": {"method": "r²SCAN", "program": "our DFT code", "energy_above_hull_meV_per_atom": 116, "magnetic_order": "antiferromagnetic"}, "notes_on_the_results": {"notes": ["Within 1.5 eV of the Fermi level the density of states, per eV and atom and averaged over about 0.1 eV, is highest (1.51) at +1.45 eV. Within 1.5 eV of the Fermi level it is lowest (0.50) at −0.35 eV."]}, "run_times": {"this_property": ["Our DFT code, r²SCAN single point with density of states (16 atoms, 312 k-points, 1,840-point k-mesh for the density of states, spin-polarised): 61 s on 16 vCPUs (AMD EPYC)."]}}